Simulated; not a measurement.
{"step": "CH2* + O* → CH* + OH*", "face": "Ru(10-15)", "about": "Part of a network of reactions for the thermal atomic layer deposition of Ru on itself. The slab was cut from the crystal at rev-vdW-DF2's lattice (a = 2.711, c = 4.276 Å), and is 7.2 Å thick, with its lowest 50% of atoms held. It has narrow (0001) terraces, between steps of both close-packed sorts. In rev-vdW-DF2's tests of this slab with Cl, CO and an adatom, a finer k-mesh than the energies' moved an energy of adsorption by up to 0.01 eV (0.6%), a wider cell (where the site was the same) by 0.01 eV (0.6%), and more held layers by 0.13 eV (7.0%), where the percentages are of those energies' mean size.", "method": "Plane-wave PAW DFT in our DFT code. rev-vdW-DF2 made the structures and vibrations, from starts that learned potentials proposed, and r²SCAN+rVV10, optB88-vdW and RPBE are single points on those structures. optB88-vdW is close kin to rev-vdW-DF2, so their agreement shows little, and RPBE has no dispersion, so it binds large fragments too weakly. A star marks what is adsorbed. Each fragment is alone in its cell on a clean face, where a film that grows is crowded and rough. Energies are electronic, with no zero-point energy unless they say so. The slab is Ru80, with its lowest 40 atoms held, in a cell of 1.35 nm² by 22.5 Å, with a dipole correction. Its k-mesh is 2×2 shifted for structures and 3×3 for energies, which are extrapolated from a Gaussian smearing of 0.2 eV. Each energy had a search for lower electronic states. rev-vdW-DF2's also tested for a magnet, and the other methods have spin only where it found one. Wavenumbers are with the slab held still, so by the reduced mass the stretch of a bond to one of its atoms is too low, by up to about half where that atom is much the lighter. Reactants and products are each at their lowest found, and apart, from runs that aren't among those timed here. Atoms count as bonded within 1.22 times the sum of their covalent radii plus 0.1 Å, and hollows of different stacking aren't told apart.", "search": "The learned potential PET-MAD began 18 scans and 40 guesses with the bonds half made, and refined the lowest, which it also tried at 24 other places. Another learned potential climbed from 32 copies of the lowest tops. DFT tried 3 of the lowest paths, and a lower one may exist. Moves between sites and conformers are taken to be faster than the step. One calculator jumped between all these structures, which is the likely cause of any warning on its trajectory's energy.", "known_errors": ["Against 15 barriers of small molecules on Ru, Rh, Ir and NiAl, derived from measurements (three are those of functionals that match molecular beams, one of them RPBE), the mean absolute error was 0.41 eV (46% of the mean size) in rev-vdW-DF2, 0.50 (55%) in r²SCAN+rVV10, 0.35 (39%) in optB88-vdW and 0.16 (18%) in RPBE. On average rev-vdW-DF2 put the 7 from the gas 0.56 eV (77%) too low, the 5 splittings on the surface 0.29 eV (31%) too low and the 3 recombinations 0.28 eV (22%) too high. In rev-vdW-DF2, 29 differences between them of over 0.2 eV (0.87 on average) were 58% off, and 86% had the right sign. So rev-vdW-DF2 missed our pass mark (0.2 eV and 25%, with differences under 50% off and 85% right in sign). RPBE met it. Trends between faces are barely tested. No measured case had a halogen, a precursor or a large ligand, or was on Mo or a silicide.", "A random 162 steps were searched again on PET-MAD alone, about three times as hard and from another seed. In rev-vdW-DF2 its top was over 0.1 eV lower (about 14% of a typical barrier) in 24, and that much higher in 11. Only 10 of the lower ones were converged saddles that lead to the products, and those were at most 0.5 eV lower.", "As a test of the program alone, VASP made r²SCAN+rVV10 single points on the same structures for 1099 steps of smaller fragments without spin. Its barriers differed from our DFT code's by a mean 0.004 eV (0.6% of their mean size), and by at most 0.03."], "outcome": "The top is a saddle that was converged on DFT's forces, with a negative curvature along its mode. DFT relaxations from its two sides gave the structures before and after it. Those could stop at 0.05 eV/Å, so either may be a shelf and no true minimum.", "top_above_the_reactants_eV": {"rev-vdW-DF2": 1.34, "r²SCAN+rVV10": 1.49, "optB88-vdW": 1.33, "RPBE": 1.45, "range": "0.16 eV, 11% of their mean size (0.16 eV without RPBE)"}, "reaction_energy_eV": {"rev-vdW-DF2": -0.2, "r²SCAN+rVV10": -0.22, "optB88-vdW": -0.19, "RPBE": -0.17, "range": "0.05 eV, 26% of their mean size (0.03 eV without RPBE)", "signs": "agree"}, "rates": {"about": "By transition-state theory, at kT/h over the highest in free energy of the top and the two sides, with no tunnelling, diffusion or count of equivalent paths. Where two fragments meet, a constant is per site, and is to be multiplied by both coverages. The adsorbate's atoms vibrate harmonically on a rigid slab, with imaginary modes and those under 50 cm⁻¹ raised to that, which understates the entropy of what is loosely bound.", "°C": [200, 300, 400], "forward": {"rev-vdW-DF2_zero_point_change_to_the_top_eV": -0.13, "rev-vdW-DF2_prefactor_over_the_top_at_300_°C_per_s": "8.9e+12", "log10_rate_constant_per_s": {"rev-vdW-DF2": [-0.1, 2.3, 3.9], "r²SCAN+rVV10": [-1.7, 0.9, 2.8], "optB88-vdW": [0.1, 2.4, 4.0], "RPBE": [-1.2, 1.4, 3.1], "range": [1.8, 1.5, 1.2], "range_without_RPBE": [1.8, 1.5, 1.2]}}, "backward": {"rev-vdW-DF2_zero_point_change_to_the_top_eV": -0.17, "rev-vdW-DF2_prefactor_over_the_top_at_300_°C_per_s": "4.0e+12", "log10_rate_constant_per_s": {"rev-vdW-DF2": [-2.1, 0.5, 2.3], "r²SCAN+rVV10": [-3.9, -1.0, 1.0], "optB88-vdW": [-1.8, 0.7, 2.5], "RPBE": [-2.8, -0.1, 1.8], "range": [2.1, 1.7, 1.5], "range_without_RPBE": [2.1, 1.7, 1.5]}}}, "in_rev-vdW-DF2": {"apart": {"CH2*": "C to 3 Ru; H to 1 Ru", "O*": "O to 2 Ru", "CH*": "C to 4 Ru", "OH*": "O to 2 Ru"}, "along_the_path": {"before": {"eV_against_the_top_on_the_structures_mesh": -0.74, "parting_C1–H2_Å": 1.1, "forming_H2–O4_Å": 2.77, "bonded": "C to 3 Ru; H to 1 Ru; O to 2 Ru"}, "top": {"eV_against_the_top_on_the_structures_mesh": 0.0, "parting_C1–H2_Å": 1.34, "forming_H2–O4_Å": 1.35, "bonded": "C to 3 Ru; O to 2 Ru"}, "after": {"eV_against_the_top_on_the_structures_mesh": -0.94, "parting_C1–H2_Å": 2.79, "forming_H2–O4_Å": 0.98, "bonded": "C to 3 Ru; O to 2 Ru"}}, "at_the_top": {"bonds_to_the_slab_Å": {"C1–Ru(s)": [2.04, 2.1, 2.17], "O4–Ru(s)": [1.99, 2.0]}, "own_bonds_Å": {"C1–H2": 1.34, "C1–H3": 1.11}, "bader_charge_e": -1.13, "bader_charges_e": {"C1": -0.69, "H2": 0.38, "H3": 0.08, "O4": -0.9}, "work_function_eV": {"clean": 4.87, "with_it": 4.93}, "d_band_centre_of_the_bonded_atoms_when_clean_eV": -1.45, "largest_move_of_a_slab_atom_Å": 0.1, "wavenumbers_cm-1": "1409i 188 263 339 363 452 556 639 676 935 1144 2916", "structure_Å": "C1 0.00 0.00 0.42; H2 1.01 0.83 0.74; H3 -0.01 -0.54 1.39; O4 2.18 1.42 1.05; Ru(s) 0.99 -0.04 -1.43; Ru(s) -1.34 1.09 -0.68; Ru(s) -1.03 -1.56 -0.69; Ru(s) 2.95 2.88 -0.07; Ru(s) 3.30 0.25 -0.10"}}, "run_times": ["a search for a fragment's poses with the learned potential PET-MAD (83 atoms): 196 s on 16 vCPUs (Intel Xeon).", "a search for a step's saddles with the learned potential PET-MAD (84 atoms): 1,721 s on 16 vCPUs (Intel Xeon).", "rev-vdW-DF2 search for a saddle and its ends in our DFT code, with the learned potential PET-MAD choosing the steps, 2 runs (84 atoms): 715 to 1,069 s each on 16 vCPUs (AMD EPYC, Intel Xeon).", "rev-vdW-DF2 relaxation of a slab in our DFT code (80 atoms): 45 s on 16 vCPUs (AMD EPYC).", "rev-vdW-DF2 single point on a slab in our DFT code, with a search for lower electronic states, 3 runs (80 to 84 atoms): 29 to 407 s each on 16 vCPUs (AMD EPYC).", "r²SCAN+rVV10 single point on a slab in our DFT code, with a search for lower electronic states, 2 runs (80 to 84 atoms): 156 to 207 s each on 16 vCPUs (AMD EPYC).", "optB88-vdW single point on a slab in our DFT code, with a search for lower electronic states, 2 runs (80 to 84 atoms): 54 to 60 s each on 16 vCPUs (AMD EPYC).", "RPBE single point on a slab in our DFT code, with a search for lower electronic states, 2 runs (80 to 84 atoms): 37 to 83 s each on 16 vCPUs (AMD EPYC).", "searches for saddles and their ends with a learned potential, and not DFT (84 atoms): 15 s on one shared H100.", "rev-vdW-DF2 force constants of an adsorbate by finite differences in our DFT code (84 atoms): 444 s on 16 vCPUs (AMD EPYC)."]}